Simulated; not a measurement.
{"formula": "VCrFe2", "space_group": "Cmm2", "property": "orbital make-up of the electronic states", "method": {"name": "r²SCAN, with Löwdin's projections of the states", "program": "our DFT code", "known_error": "In our tests on 61 crystals, our DFT code and VASP agreed within 0.05 eV on a centre and 1 point on a share nine times in ten, but another choice of orbitals often changes a share by 10 to 60% of itself, and typically moves a centre by 0.1 eV, or by 0.3 for an early metal's d and 0.7 for a metal's p."}, "notes": ["Our DFT code projects the states on free atoms' orbitals, made orthogonal by Löwdin's method, and our own script averages over energy, so counts and shares are approximate.", "A shell's centre is the mean energy of the middle 80% of its filled states, over all its element's atoms, and its marks are the means around their 10% and 90% points. Its count includes its share of the bonds, so a formally empty shell has one too.", "Energies are from the Fermi level, and states are counted down to −12 eV, or −17 for V 3d and Cr 3d. A shell may have gaps between its marks, so its centre is a mean and needn't be a level. Weight in a distant band can pull a mark far out, and the centre too.", "Densities of states are of both spins, and are converged to about 5%, except beside narrow peaks and in dips. Those at the Fermi level are averaged over about 0.1 eV, so beside a steep edge they take in its tail.", "The rest of the states lies in shells that aren't named, such as most elements' outer s, or in no orbital, as between the atoms. Most metals' empty p shells aren't projected on, so their neighbours' counts and shares take in part of that weight.", "The remaining notes are on the crystal's structure and ground state.", "r²SCAN puts the magnetic metals Cr, Fe and Co too low in energy beside many of their compounds, so one that has been made can seem unstable, most of all where that element is among its competing phases.", "r²SCAN can give a metal moments that are too large, or that the real one lacks, and can choose the wrong order."], "structure": {"cell": {"a": 2.904, "b": 3.997, "c": 8.118}, "sites": [["V", "2a", 0, 0, 0], ["Cr", "2b", 0, 0.5, 0.2545], ["Fe", "2a", 0, 0, 0.4995], ["Fe", "2b", 0, 0.5, 0.744]], "relaxed_in": "r²SCAN", "starting_structure": "a calculated one from the Alexandria database"}, "values": {"filled_shells": {"V 3d": {"electrons_per_atom": 4.0, "centre_eV": -1.83, "lower_mark_eV": -3.6, "upper_mark_eV": -0.5}, "Cr 3d": {"electrons_per_atom": 5.2, "centre_eV": -2.1, "lower_mark_eV": -3.9, "upper_mark_eV": -0.7}, "Fe 3d": {"electrons_per_atom": 6.8, "centre_eV": -2.48, "lower_mark_eV": -4.5, "upper_mark_eV": -0.8}}, "states_at_the_fermi_level_per_eV_per_atom": 0.71, "mean_states_per_eV_per_atom_in_ranges_from_the_fermi_level": {"−1.5 to 0 eV": 1.27, "−0.3 to 0 eV": 0.64, "0 to 0.3 eV": 0.62, "0 to 1.5 eV": 0.89}, "shares_at_the_fermi_level_percent": {"Fe 3d": 33, "Cr 3d": 30, "V 3d": 24, "the rest": 13}, "states_at_the_fermi_level_per_eV_per_atom_of_its_element": {"V 3d": 0.69, "Cr 3d": 0.85, "Fe 3d": 0.47}}, "ground_state": {"method": "r²SCAN", "program": "our DFT code", "energy_above_hull_meV_per_atom": 159, "magnetic_order": "antiferromagnetic"}, "notes_on_the_results": {"notes": ["Within 1.5 eV of the Fermi level the density of states, per eV and atom and averaged over about 0.1 eV, is highest (1.88) at the lower end of that range. Within 1.5 eV of the Fermi level it is lowest (0.56) at +0.25 eV."]}, "run_times": {"this_property": ["Our DFT code, r²SCAN single point with density of states (8 atoms, 675 k-points, 3,136-point k-mesh for the density of states, spin-polarised): 68 s on 16 vCPUs (AMD EPYC)."]}}